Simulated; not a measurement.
{"formula": "AuPS2", "space_group": "Pm", "property": "relaxed structure and formation energy", "method": {"name": "r²SCAN+rVV10", "program": "dft", "known_error": "On layered crystals in our tests, it missed measured formation enthalpies by 0.08 eV per atom and volumes by 1.9% on average. Its competing phases and elements may have used one too. Put on one zero, their energies agreed within 0.13 meV per atom in nine of ten, but about one magnetic run in fifty ended in another state."}, "notes": ["A learned potential took the relaxation's first steps, and DFT finished it. No distortion of lower symmetry was looked for, except any that an order of spins or orbitals brings, so the crystal may be unstable against one.", "The values with spin–orbit coupling rest on a further run, with no atom moved. All the others leave it out.", "The hull is built from a list of measured and predicted phases of these elements, in the same method. Most of those were relaxed by a learned potential and then loosely by DFT, which in a few left the potential's cell as it was.", "In our tests the cohesive energies of 22 transition metals missed by 0.4 eV per atom on average, and a compound carries its elements' errors in proportion.", "A label such as S1 counts that element's sites, in the structure's order.", "The formation energy is relative to fcc Au, black P (measured enthalpies usually start from red P or else from white P, which lies higher) and orthorhombic S₈.", "Our list of phases has no other structure of this formula, so none was compared."], "caution": "Some of these results are doubtful; see the notes after them.", "structure": {"cell": {"a": 5.527, "b": 3.224, "c": 5.314, "beta": 112.23}, "sites": [["Au", "1a", 0, 0, 0], ["P", "1a", 0.3426, 0, 0.866], ["S", "1a", 0.6802, 0, 0.1903], ["S", "1b", 0.3376, 0.5, 0.5914]], "relaxed_in": "r²SCAN+rVV10", "before_relaxation": {"source": "a calculated one from the Alexandria database", "space_group": "Pm", "cell": {"a": 5.605, "b": 3.247, "c": 5.962, "beta": 108.93}, "sites": [["Au", "1a", 0, 0, 0], ["P", "1a", 0.3475, 0, 0.8759], ["S", "1a", 0.665, 0, 0.1579], ["S", "1b", 0.3484, 0.5, 0.6318]]}}, "values": {"formation_energy_eV_per_atom": -0.143, "energy_above_hull_meV_per_atom": 23, "cohesive_energy_eV_per_atom": 3.52, "band_gap_eV": 0.82, "gap_is_direct": false, "least_direct_gap_eV": 1.01, "density_g_per_cm3": 5.53, "volume_Å3_per_atom": 21.91, "magnetic_order": "none", "formation_energy_with_spin_orbit_eV_per_atom": -0.135, "band_gap_with_spin_orbit_eV": 0.78, "least_direct_gap_with_spin_orbit_eV": 0.97, "dimensions_of_bonding": 2, "is_polar": true, "nearest_neighbours_Å": {"P–S": 2.0, "Au–P": 2.26}, "neighbours": {"Au": "1 P at 2.26 Å and 1 S at 2.35 Å (P–Au–S 173°) [2 more S at 3.39 Å]", "P": "3 S (1 at 2.00 and 2 at 2.17 Å) and 1 Au at 2.26 Å", "S1": "1 P at 2.00 Å and 1 Au at 2.35 Å (P–S–Au 104°)", "S2": "2 P at 2.17 Å (96° apart)"}, "shortest_distances_of_other_pairs_Å": {"Au–Au": 3.22}, "lowest_mixture_of_other_formulas": [{"formula": "P4S7", "space_group": "P2_1/c", "share_of_atoms": 0.611, "formation_energy_eV_per_atom": -0.223, "structure_is_from": "the Materials Project"}, {"formula": "Au", "share_of_atoms": 0.222}, {"formula": "AuPS4", "space_group": "P-1", "share_of_atoms": 0.167, "formation_energy_eV_per_atom": -0.18, "structure_is_from": "the Materials Project"}], "energy_above_that_mixture_meV_per_atom": 23}, "notes_on_the_results": {"notes": ["Through its 3 S, P shares corners with 2 P (P–S–P 96°). That count leaves out Au.", "The strongest bonds, judged by their lengths, form layers, and the shortest contact between those is Au–S at 3.39 Å.", "No moments survive from a start with parallel spins.", "The band gap is indirect, from a point near k = (0.46, 0, −0.24) to a point near k = (0.2, 0, −0.43). The least direct gap lies at a point near k = (0.26, 0, −0.43). Here k is in the reciprocal axes of the conventional cell.", "At its size, the gap in r²SCAN+rVV10 is typically 20 to 40% too narrow, by our tests, and can be under half the real one."]}, "run_times": {"relaxation_and_ground_state": ["The learned potential PET-MAD, first guess at the structure, which DFT may not use (4 atoms): 15 s on 4 vCPUs (AMD EPYC).", "r²SCAN+rVV10 single point, 3 runs (4 atoms): from 8 s (120 k-points) to 11 s (432 k-points) on 4 vCPUs (AMD EPYC), summing to 30 s.", "r²SCAN+rVV10 relaxation, 2 runs (4 atoms): 15 s (210 k-points, 3 steps) and 27 s (200 k-points, 10 steps) on 4 vCPUs (AMD EPYC).", "r²SCAN+rVV10 relaxation (4 atoms, 440 k-points, 2 steps): 7 s on 16 vCPUs (AMD EPYC).", "r²SCAN+rVV10 single point with band energies (4 atoms, 240 k-points, bands at 403 k-points): 8 s on 16 vCPUs (AMD EPYC).", "r²SCAN+rVV10 single point with band energies, 2 runs (4 atoms, 240 k-points): 7 s (bands at 22 k-points) and 8 s (bands at 23 k-points) on 4 vCPUs (AMD EPYC).", "r²SCAN+rVV10+SOC single point with band energies (4 atoms, 120 k-points, bands at 15 k-points): 17 s on 4 vCPUs (AMD EPYC).", "Together these used 12 vCPU-minutes."]}}